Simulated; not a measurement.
{"material": "amorphous Sb₃₇Ge₁₄S₄₉", "nominal_atomic_percent": {"Ge": 14.0, "S": 49.0, "Sb": 37.0}, "how_its_cells_were_made": "A learned potential (a NEP) cooled 6 melts of about 100 atoms (starting temperature 1200 K) at 0.7 K/ps, under 0.3 GPa, and another, PET-MAD, annealed them. VASP, in r²SCAN+rVV10 without spin, then relaxed each glass's atoms and volume at 0 K. The melts were cooled under a load, which was chosen to bring six trial glasses near their measured densities. So fast a quench leaves more disorder than a real glass has, and the composition may really crystallise or unmix.", "cell": "Number 4 of 6. One cell's values scatter about the glass's.", "atoms_in_the_cell": {"Ge": 14, "S": 50, "Sb": 38}, "structure": {"method": "A learned potential's quench, last relaxed in r²SCAN+rVV10 by our DFT code.", "cubic_cell_side_angstrom": 14.074, "positions_angstrom": {"Ge": [[10.38, 3.82, 13.46], [0.32, 7.21, 8.26], [5.77, 4.0, 9.61], [3.81, 10.42, 10.69], [1.4, 7.82, 10.39], [7.25, 3.42, 2.43], [8.61, 0.12, 9.02], [5.88, 8.5, 4.78], [9.17, 4.95, 2.99], [8.89, 8.6, 12.96], [7.03, 5.44, 6.37], [8.17, 0.29, 6.52], [4.99, 4.07, 1.61], [7.4, 2.37, 12.27]], "S": [[14.07, 4.17, 12.06], [11.69, 9.57, 3.52], [6.64, 12.38, 9.43], [13.04, 12.84, 9.84], [5.62, 3.94, 5.53], [9.74, 12.04, 8.76], [8.42, 11.73, 1.15], [12.57, 0.19, 3.03], [13.79, 8.03, 11.89], [6.14, 7.5, 6.75], [5.87, 6.89, 3.25], [7.02, 1.24, 2.84], [10.92, 1.32, 8.5], [5.91, 1.8, 9.31], [9.4, 12.88, 5.21], [4.66, 9.11, 9.02], [1.42, 1.14, 1.11], [1.79, 7.8, 6.66], [3.54, 1.75, 3.84], [12.89, 12.46, 13.36], [14.06, 11.28, 5.32], [8.43, 2.39, 5.84], [9.0, 6.65, 11.91], [3.77, 4.96, 9.2], [4.06, 9.44, 12.7], [4.07, 9.76, 4.92], [11.66, 5.74, 9.89], [6.05, 13.77, 5.98], [8.25, 9.91, 11.29], [8.79, 5.92, 5.1], [0.89, 11.42, 2.02], [4.94, 5.82, 0.18], [6.33, 4.4, 11.68], [12.7, 8.66, 7.89], [10.89, 9.1, 13.82], [7.7, 9.73, 4.16], [7.24, 8.61, 0.36], [5.01, 10.94, 1.72], [8.17, 3.53, 0.19], [2.41, 12.76, 13.03], [9.59, 3.14, 11.25], [4.7, 2.31, 0.21], [9.23, 8.01, 8.32], [1.62, 10.11, 10.13], [11.48, 1.78, 13.9], [10.65, 3.18, 3.21], [2.29, 6.83, 2.63], [2.9, 1.87, 11.72], [0.1, 0.36, 6.62], [7.56, 4.96, 8.53]], "Sb": [[3.96, 1.58, 7.69], [6.2, 10.71, 13.65], [0.89, 7.34, 0.59], [10.94, 2.47, 5.59], [12.4, 5.93, 12.27], [3.63, 6.47, 11.24], [1.8, 3.51, 6.51], [0.1, 9.58, 3.53], [13.49, 2.39, 1.8], [8.89, 10.83, 6.46], [11.73, 12.39, 1.5], [12.04, 13.34, 7.61], [0.99, 0.71, 12.8], [4.57, 13.01, 10.71], [0.61, 13.49, 4.39], [11.42, 5.24, 6.5], [2.06, 4.97, 13.29], [6.06, 11.64, 7.17], [7.58, 7.66, 10.1], [13.79, 4.62, 8.17], [13.42, 5.89, 4.49], [0.82, 10.98, 13.65], [1.73, 1.77, 9.56], [3.6, 5.39, 5.29], [12.61, 5.86, 1.67], [11.2, 8.18, 9.79], [4.31, 7.75, 1.55], [4.73, 0.67, 2.01], [9.64, 0.1, 0.71], [11.34, 1.32, 11.14], [13.84, 3.08, 4.63], [9.31, 13.45, 11.97], [10.62, 7.96, 2.01], [2.94, 9.88, 7.3], [2.71, 3.97, 2.95], [6.89, 11.9, 3.01], [2.63, 13.27, 8.59], [11.17, 11.54, 10.86]]}}, "density": {"method": "The volume that VASP's r²SCAN+rVV10 gave after the learned potential's quench.", "known_error": "It was about 4% under the measured density in 32 chalcogenide glasses and films.", "g_per_cm3": 4.32}, "thermal_conductivity": {"method": "Calculated by the harmonic theory of Allen and Feldman, in r²SCAN+rVV10 without spin, by our plane-wave PAW DFT code. That relaxed the cell's atoms again at its volume, to 0.003 eV/Å, and found its force constants by perturbation theory, at 300 eV and Γ. They were interpolated to 4×4×4 wavevectors, with the long-ranged forces of the Born charges. A mode's diffusivity sums its couplings to the others by the heat flux, and we gave that sum's delta function a Gaussian's standard deviation of 0.46 meV, which is four spacings of the lower half of the modes. The modes have Bose–Einstein statistics, and the structure is frozen at every temperature. Anharmonicity, the long free paths of sound waves, any electrons' heat and a film's interfaces are left out.", "known_error": "It usually reads low, and it failed its check on changes. For about 35 chalcogenide glasses and films at room temperature, it gave a median of about 0.75 of the measured value, and 0.6 to 1.15 for eight in ten. Most bulk selenides read about 0.7, as did Ge₂Sb₂Te₅, the best-measured film, while one laboratory's films and two Te-rich glasses mostly read high. It followed the changes among bulk Ge–Ga–Se glasses, but among like tellurides it did worse than assuming none. Other temperatures are unchecked, and many such glasses soften or crystallise below 600 K.", "at_300_k_w_per_m_k": 0.178, "along_x_y_and_z_at_300_k_w_per_m_k": [0.172, 0.153, 0.209], "by_temperature_w_per_m_k": {"100 K": 0.147, "150 K": 0.163, "200 K": 0.171, "250 K": 0.176, "300 K": 0.178, "400 K": 0.181, "500 K": 0.182, "600 K": 0.183}}, "dielectric_response": {"method": "Perturbation theory in r²SCAN+rVV10 by our DFT code, on one shifted k-point, with the ions' part from the harmonic modes at Γ. One soft mode can dominate that part in a cell.", "known_error": "These weren't checked against measurements, and defect levels in a quenched cell's gap can inflate them. In 99 chalcogenide cells the electronic constant was a median 6% above that of a method in VASP, and the static one 9%. In this cell, the program warned that the k-points may be too few for this response.", "electronic_dielectric_constant": 10.8, "static_dielectric_constant": 26.5, "mean_born_charges_e": {"Ge": 2.33, "S": -2.24, "Sb": 2.08}}, "run_times": ["r²SCAN+rVV10 relaxation, perturbation theory with a field and Allen–Feldman sums in our DFT code (102 atoms): 830 s on 16 vCPUs (AMD EPYC)."]}